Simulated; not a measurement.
{"formula": "TlInSiS4", "space_group": "Pnma", "property": "relaxed structure and formation energy", "method": {"name": "r²SCAN+rVV10", "program": "our DFT code"}, "notes": ["The values with spin–orbit coupling rest on a further run, with no atom moved. All the others leave it out. In our tests on six compounds, our DFT code and VASP differed by 0.01 eV per atom on average in the coupling's effect on the formation energy.", "The hull is built from a list of measured and predicted phases of these elements, in the same method. Most of those were relaxed by a learned potential and then loosely by DFT, which in a few left the potential's cell as it was.", "Without spin–orbit coupling, which lowers free atoms of Tl, Pb, Bi and Po, the cohesive energy is too high.", "A label such as Tl1 counts that element's sites, in the structure's order.", "Our list of phases has no other structure of this formula, so none was compared.", "The gap in r²SCAN+rVV10 is typically 20 to 30% too narrow, by our tests.", "With spin–orbit coupling a gap in r²SCAN+rVV10 is usually too narrow, so it needn't be nearer the real one than the gap without."], "caution": "Some of these results are doubtful; see the notes after them.", "structure": {"cell": {"a": 16.643, "b": 7.493, "c": 11.863}, "sites": [["Tl", "4c", 0.0629, 0.25, 0.1367], ["Tl", "4c", 0.1688, 0.25, 0.4666], ["In", "8d", 0.1522, 0.4924, 0.7781], ["Si", "4c", 0.3319, 0.25, 0.7088], ["Si", "4c", 0.4834, 0.25, 0.8178], ["S", "4c", 0.1578, 0.25, 0.9124], ["S", "4c", 0.3561, 0.25, 0.3994], ["S", "4c", 0.3633, 0.25, 0.8858], ["S", "4c", 0.452, 0.25, 0.6407], ["S", "8d", 0.0427, 0.0121, 0.635], ["S", "8d", 0.2262, -0.0141, 0.1533]], "relaxed_in": "r²SCAN+rVV10", "before_relaxation": {"source": "a measured one from the Crystallography Open Database", "space_group": "Pnma", "cell": {"a": 17.038, "b": 7.285, "c": 11.74}, "sites": [["Tl", "4c", 0.0572, 0.25, 0.1183], ["Tl", "4c", 0.1555, 0.25, 0.4422], ["In", "8d", 0.1538, 0.5021, 0.7605], ["Si", "4c", 0.3229, 0.25, 0.6924], ["Si", "4c", 0.4831, 0.25, 0.8101], ["S", "4c", 0.1618, 0.25, 0.8823], ["S", "4c", 0.3511, 0.25, 0.381], ["S", "4c", 0.3693, 0.25, 0.8823], ["S", "4c", 0.4543, 0.25, 0.6281], ["S", "8d", 0.0411, 0.0064, 0.6409], ["S", "8d", 0.2378, 0.0064, 0.1374]]}}, "values": {"formation_energy_eV_per_atom": -0.726, "energy_above_hull_meV_per_atom": 22, "cohesive_energy_eV_per_atom": 3.89, "band_gap_eV": 2.9, "gap_is_direct": false, "least_direct_gap_eV": 2.93, "density_g_per_cm3": 4.27, "volume_Å3_per_atom": 26.42, "magnetic_order": "none", "formation_energy_with_spin_orbit_eV_per_atom": -0.701, "band_gap_with_spin_orbit_eV": 2.7, "least_direct_gap_with_spin_orbit_eV": 2.72, "dimensions_of_bonding": 3, "is_polar": false, "nearest_neighbours_Å": {"Si–S": 2.11, "In–S": 2.41, "Tl–S": 3.09}, "neighbours": {"Tl1": "4 S (1 at 3.09, 2 at 3.37 and 1 at 3.47 Å) [TlS₄, with angles of 69, 72, 114 and 144°; 5 more S at 3.75 to 3.78 Å]", "Tl2": "5 S (1 at 3.22, 2 at 3.33 and 2 at 3.40 Å) [2 more S at 3.90 Å]", "In": "4 S at 2.41 to 2.51 Å [InS₄ tetrahedron, angles 101 to 118°]", "Si1 and Si2": "4 S at 2.11 to 2.16 Å [SiS₄ tetrahedron, angles 98 to 115°]", "S1": "2 In at 2.42 Å (97° apart) and 1 Tl at 3.09 Å", "S2": "2 In at 2.41 Å (106° apart) and 2 Tl at 3.22 and 3.47 Å", "S3 and S4": "2 Si at 2.15 to 2.16 Å (82° apart)", "S5": "1 Si at 2.11 Å, 1 In at 2.49 Å (Si–S–In 100°) and 1 Tl at 3.40 Å", "S6": "1 Si at 2.12 Å, 1 In at 2.51 Å (Si–S–In 102°) and 2 Tl at 3.33 and 3.37 Å"}, "shortest_distances_of_other_pairs_Å": {"Si–Si": 2.83, "In–Si": 3.53, "In–In": 3.63, "Tl–Si": 3.95}, "lowest_mixture_of_other_formulas": [{"formula": "Tl2Si2S5", "space_group": "C2/c", "share_of_atoms": 0.643, "formation_energy_eV_per_atom": -0.734, "structure_is_from": "OQMD"}, {"formula": "In2S3", "space_group": "I4_1/amd", "share_of_atoms": 0.357, "formation_energy_eV_per_atom": -0.772, "structure_is_from": "the Materials Project"}], "energy_above_that_mixture_meV_per_atom": 22}, "measured": ["Measured at an unlisted temperature: a = 17.038 Å, b = 7.285 Å and c = 11.740 Å (Nakamura et al., Bulletin of the Chemical Society of Japan, 1984; COD 1541289). The relaxed volume is 1.5% larger. In the measured cell, the relaxed fractional coordinates put the farthest atom 0.36 Å from its measured place. One Si atom's 4 nearest S in the measured crystal lie at a mean of 2.30 Å, and in the relaxed one the same atoms lie at a mean of 2.14 Å. One In atom's 4 nearest S in the measured crystal lie at a mean of 2.34 Å, and in the relaxed one the same atoms lie at a mean of 2.46 Å. Either the calculation or the measurement may be at fault, since published coordinates are often much less sure than the cell.", "Measured on InTlSiS4 (orthorhombic): density 4.34 g/cm³ (calculated from lattice parameters).", "Measured: volume 26.02 Å³/atom (diffraction)."], "notes_on_the_results": {"notes": ["DFT reaches this structure both by itself and after a learned potential has taken the relaxation's first steps. No distortion of lower symmetry was looked for, except any that an order of spins or orbitals brings, so the crystal may be unstable against one.", "Its formula gives only the ratio of its atoms. Judged by their distances, some form Si2S6 groups.", "In a separate calculation of its elastic constants at 0 K, a strain lowered the structure's energy, so it came out mechanically unstable. These values are for it undistorted.", "Through its 4 S, Tl1 shares corners with 3 Tl (Tl–S–Tl 134 to 173°), 6 In and 2 Si. Through its 5 S, Tl2 shares edges with 2 In and 2 Si, and corners with 3 Tl (Tl–S–Tl 134 to 173°) and 2 In. Through its 4 S, In shares an edge with 1 Tl, and corners with 4 Tl, 2 In (In–S–In 97 to 106°) and 2 Si. Through its 4 S, Si1 shares edges with 1 Tl and 1 Si, and corners with 2 Tl and 2 In. Through its 4 S, Si2 shares edges with 1 Tl and 1 Si, and corners with 2 In.", "The formation energy is relative to hcp Tl, fcc In, diamond Si and orthorhombic S₈.", "The relaxed crystal is itself among the listed phases, one from the Materials Project, and the Materials Project or the COD lists a sample in its space group.", "No moments survive from a start with parallel spins.", "The band gap is indirect, from a point near k = (0, 0.25, 0) to Γ. At their nearest, the two edges' k-points lie 0.21 Å⁻¹ apart. The least direct gap lies at Γ. Here k is in the reciprocal axes of the conventional cell.", "Its band edges weren't searched for again with spin–orbit coupling, so its gap with that may be too wide."], "on_the_method": {"known_error": "On compounds with a large volume per atom in our tests, it missed measured formation enthalpies by 0.06 eV per atom and volumes by 1.7% on average. Its competing phases and elements may have used any of our builds. Put on one zero, their energies agreed within 0.13 meV per atom in nine of ten, but about one magnetic run in fifty ended in another state."}}, "run_times": {"relaxation_and_ground_state": ["The learned potential PET-MAD, first guess at the structure, which DFT may not use (56 atoms): 13 s on 4 vCPUs (Intel Xeon).", "Our DFT code, r²SCAN+rVV10 single point, 2 runs (56 atoms, 8 k-points, spin-polarised): 22 to 25 s each on 16 vCPUs (AMD EPYC).", "Our DFT code, r²SCAN+rVV10 single point (56 atoms, 4 k-points): 24 s on 4 vCPUs (AMD EPYC).", "Our DFT code, r²SCAN+rVV10 relaxation, 3 runs (56 atoms): from 27 s (36 k-points, 2 steps) to 37 s (8 k-points, 9 steps) on 16 vCPUs (AMD EPYC), summing to 94 s.", "Our DFT code, r²SCAN+rVV10 single point with band energies, 3 runs (56 atoms, 8 k-points): from 18 s (bands at 6 k-points) to 48 s (bands at 28 k-points) on 16 vCPUs (AMD EPYC), summing to 91 s.", "Our DFT code, r²SCAN+rVV10+SOC single point with band energies (56 atoms, 4 k-points, bands at 13 k-points): 61 s on 16 vCPUs (AMD EPYC).", "Together these used 81 vCPU-minutes."]}}